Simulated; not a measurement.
{"property": "how strain changes a hop's barrier", "host": "fluorite-type CaF2", "formula": "CaF2", "defect": "an interstitial Ag", "symbol": "Ag_i", "method": "Plane-wave PAW DFT, in a supercell of 120 sites with one k-point away from Γ, Gaussian smearing of 0.01 eV and no symmetry, at 0 K and without vibrations, dispersion or spin–orbit coupling. The starts are the lowest form and the highest saddle of the lowest path for long-range travel that a search with elastic bands had found in r²SCAN, without strain and with an older build. r²SCAN relaxed the atoms to 0.005 eV/Å without strain, and to 0.01 at each strain of the series. The saddle, to twice those forces, came from a minimum-mode search that tested its curvature and order once but not its ends, and was mostly followed by relaxations across that mode and our own Newton steps along it. HSE06 and PBEsol each moved the atoms again, without strain. Each method has its own lattice and elastic constants, and its cutoff's middle is 570 eV in r²SCAN, 510 eV in HSE06 and 510 eV in PBEsol. Each relaxed cell was searched for lower electronic states. A strained one starts from the unstrained structure and magnetic order, so another form may come lower under strain. Dipoles come from the stress less the perfect supercell's, averaged over the defect's own symmetry. Charged formation energies have Kumagai and Oba's correction, with r²SCAN's static permittivity and its slope in the strain. Their dipoles take the band edge's own slope, in place of the program's estimated offset. A barrier is a plain difference of energies.", "known_error": "This kind missed its check against measurements. The main methods missed five measured migration volumes, all small, by 93% of their mean size on average. Only one was in a host with a gap, germanium, where r²SCAN has the right sign but over twice the size. No saddle's anisotropy was checked. A migration volume can depend on the supercell's size, mostly in oxides and Ge. In r²SCAN a larger supercell changed 13 of 77 migration volumes by over 10% and 0.5 Å³, with a median of 19% among those. Ten of them were among the 32 in oxides, and two among the five in Ge.", "definitions": "Strain and stress are positive in tension. The conventional cell's a lies along x and its b in the plane of x and y, and tensors are listed as xx, yy, zz, yz, xz and xy. The elastic dipole is minus the formation energy's slope in the strain, with the atoms' chemical potentials fixed. The relaxation volume is that energy's slope in the pressure, where 1 Å³ is 6.24 meV/GPa. It's the crystal's change of volume at a fixed number of sites. An atom's listed neighbours are only its nearest, and may leave out bonds that are over about a tenth longer. A charged defect's values depend on where its electrons go, and have the Fermi level tied to the valence band's top unless they name the conduction band. Where a strain splits either edge, dipoles and slopes take its mean. The barrier is the saddle's energy over the lowest form's, which needn't lie beside it, and leaves out the defect's formation. The migration dipole is the saddle's less the mean over the lowest form's orientations, and a positive migration volume means that pressure raises the barrier. Under biaxial strain the crystal is a film on the named plane with a free face, and under uniaxial stress a bar along the named direction with free sides, both by linear elasticity. Slopes are for the printed orientation under each equivalent plane or direction. The series takes at each sign the one that lowers the energy most, as if the defect could turn, and does so for the form and the saddle separately, so it gives the easiest copy of this hop, which needn't be enough for long-range travel. The barrier's slopes hold only while a strain splits the lowest form's orientations by less than kT.", "notes": ["In the search its energy depended noticeably on the supercell's size.", "This charge needn't be the stable one at a given Fermi level.", "The test that the saddle is of first order didn't settle."], "host_crystal": {"space_group": "Fm-3m", "a_b_c_Å": {"r²SCAN": [5.438, 5.438, 5.438], "HSE06": [5.468, 5.468, 5.468], "PBEsol": [5.42, 5.42, 5.42]}, "volume_per_atom_Å3": {"r²SCAN": 13.4, "HSE06": 13.62, "PBEsol": 13.27}, "bulk_modulus_GPa": {"r²SCAN": 89, "HSE06": 83, "PBEsol": 86}, "elastic_constants_in_r²SCAN_GPa": {"C11": 172, "C12": 48, "C44": 35}, "band_gap_eV": {"r²SCAN": 8.03, "HSE06": 9.34, "PBEsol": 7.24}, "gap_under_pressure_meV_per_GPa": {"r²SCAN": 67.1, "HSE06": 76.0, "PBEsol": 67.5}}, "lowest_form": {"charge": 1, "net_spin_μB": 0, "structure_in_r²SCAN": {"point_group_within_0.1_Å": "m-3m", "in_words": "One Ag lies between the sites, with 8 F at 2.38 Å and 6 Ca at 2.90 Å.", "nearest_atoms_Å": ["Ag 0.00 0.00 0.00", "F -1.37 -1.38 -1.38", "F 1.37 1.38 1.38", "F 1.38 -1.37 1.38", "F -1.38 1.37 -1.38", "F -1.38 -1.38 1.37", "F 1.38 -1.38 -1.38", "F -1.38 1.38 1.38", "F 1.38 1.38 -1.37", "Ca 0.00 -2.90 0.00", "Ca 2.90 0.00 0.00", "Ca -2.90 0.00 0.00", "Ca 0.00 2.90 0.00", "Ca 0.00 0.00 -2.90", "Ca 0.00 0.00 2.90"]}, "Bader_charges_and_volumes_in_r²SCAN": "Ag +0.71 e and 13.6 Å³; the perfect host's Ca +1.69 e and 11.3 Å³; the perfect host's F -0.85 e and 14.4 Å³", "elastic_dipole_eV": {"r²SCAN": [9.4, 9.4, 9.4, 0.0, 0.0, 0.0], "HSE06": [9.2, 9.2, 9.2, 0.0, 0.0, 0.0], "PBEsol": [9.1, 9.1, 9.1, 0.0, 0.0, 0.0]}, "relaxation_volume_Å3": {"r²SCAN": 16.9, "HSE06": 17.6, "PBEsol": 16.9}, "relaxation_volume_with_the_Fermi_level_at_the_conduction_band_Å3": {"r²SCAN": 27.7, "HSE06": 29.8, "PBEsol": 27.8}}, "saddle": {"charge": 1, "net_spin_μB": 0, "structure_in_r²SCAN": {"point_group_within_0.1_Å": "2/m", "in_words": "One Ag lies between the sites, with 2 F at 2.02 Å and 2 Ca at 2.57 Å. One F has 1 Ag at 2.02 Å and 2 Ca at 2.26 to 2.27 Å, and lies 0.86 Å from a site of F, which in the perfect crystal has 4 neighbours at a mean 2.35 Å. The host's other largest moves are F by 0.86 Å, Ca by 0.65 Å, Ca by 0.65 Å and F by 0.37 Å.", "nearest_atoms_Å": ["F 0.95 0.23 -0.24", "Ag -0.95 -0.23 0.24", "F -2.86 -0.70 0.71", "Ca 1.90 -1.60 -1.16", "Ca 1.89 1.16 1.61", "Ca -0.82 1.58 -1.58", "Ca -1.08 -2.04 2.05", "F 0.56 2.73 -2.72"]}, "Bader_charges_and_volumes_in_r²SCAN": "Ag +0.69 e and 18.4 Å³; F -0.75 e and 12.0 Å³", "elastic_dipole_eV": {"r²SCAN": [17.6, 14.6, 14.6, -6.4, -1.3, 1.3], "HSE06": [17.9, 14.7, 14.7, -6.7, -1.0, 1.0], "PBEsol": [17.3, 14.5, 14.5, -6.2, -0.9, 0.9]}, "relaxation_volume_Å3": {"r²SCAN": 27.9, "HSE06": 30.3, "PBEsol": 28.6}, "relaxation_volume_with_the_Fermi_level_at_the_conduction_band_Å3": {"r²SCAN": 38.7, "HSE06": 42.4, "PBEsol": 39.4}}, "hop": {"largest_moves_between_its_ends": "Ag by (0.0, -2.7, -2.7) Å", "barrier_eV": {"r²SCAN": 2.19, "HSE06": 2.03, "PBEsol": 2.01}, "migration_dipole_eV": {"r²SCAN": [8.1, 5.2, 5.2, -6.4, -1.3, 1.3], "HSE06": [8.7, 5.5, 5.5, -6.7, -1.0, 1.0], "PBEsol": [8.2, 5.3, 5.3, -6.2, -0.9, 0.9]}, "migration_volume_Å3": {"r²SCAN": 11.0, "HSE06": 12.7, "PBEsol": 11.6}, "slopes_of_the_barrier": {"meV_per_%_of_biaxial_strain": {"(0 0 1), (0 1 0)": {"r²SCAN": -104, "HSE06": -114, "PBEsol": -105}, "(1 0 0)": {"r²SCAN": -58, "HSE06": -65, "PBEsol": -60}}, "meV_per_%_of_strain_under_uniaxial_stress": {"[1 1 0], [1 0 -1]": {"r²SCAN": -46, "HSE06": -44, "PBEsol": -40}, "[1 -1 0], [1 0 1]": {"r²SCAN": -9, "HSE06": -15, "PBEsol": -14}, "[0 1 1]": {"r²SCAN": 78, "HSE06": 82, "PBEsol": 77}, "[0 1 -1]": {"r²SCAN": -109, "HSE06": -116, "PBEsol": -108}}}, "classical_rates_with_an_assumed_prefactor_of_1e13_per_s": {"at_400_°C": {"log10_of_hops_per_s": {"r²SCAN": -3.4, "HSE06": -2.2, "PBEsol": -2.1}, "factor_at_1_GPa_of_pressure": {"r²SCAN": 0.31, "HSE06": 0.26, "PBEsol": 0.29}, "range_of_the_methods_in_decades": 1.4}}}, "agreement_of_the_methods": "Each of the defect's volumes and slopes has 3 methods. Of the 11 that aren't close to zero, they agree on every sign, and their range is a median 9% of the largest size.", "series_in_r²SCAN": {"hydrostatic_pressure": {"volume_change_%": [-1.5, 0.0, 1.5], "pressure_GPa": [1.39, 0.0, -1.29], "lowest_form": {"mean_distance_from_Ag_to_its_8_nearest_F_Å": [2.372, 2.381, 2.391]}, "saddle": {"mean_distance_from_Ag_to_its_2_nearest_F_Å": [2.017, 2.018, 2.019]}, "barrier_eV": [2.286, 2.194, 2.101]}, "biaxial_strain_on_(0 0 1)_unless_another_is_named": {"strain_%": [-2.0, -1.0, 0.0, 1.0, 2.0], "stress_GPa": [-4.1, -1.99, 0.0, 1.87, 3.64], "volume_change_per_unit_strain": 1.44, "lowest_form": {"mean_distance_from_Ag_to_its_8_nearest_F_Å": [2.363, 2.372, 2.381, 2.391, 2.4]}, "saddle": {"plane": ["(1 0 0)", "(1 0 0)", null, "(0 0 1)", "(0 0 1)"], "mean_distance_from_Ag_to_its_2_nearest_F_Å": [2.013, 2.016, 2.018, 2.018, 2.016]}, "barrier_eV": [2.29, 2.247, 2.194, 2.086, 1.963]}, "uniaxial_stress_along_[1 1 0]_unless_another_is_named": {"strain_%": [-1.0, 0.0, 1.0], "stress_GPa": [-1.04, 0.0, 1.02], "volume_change_per_unit_strain": 0.38, "lowest_form": {"mean_distance_from_Ag_to_its_8_nearest_F_Å": [2.379, 2.381, 2.384]}, "saddle": {"direction": ["[0 1 1]", null, "[0 1 -1]"], "mean_distance_from_Ag_to_its_2_nearest_F_Å": [2.014, 2.018, 2.016]}, "barrier_eV": [2.117, 2.194, 2.087]}}, "run_times": ["r²SCAN relaxation and search for lower states of the perfect supercell, in the DFT code (120 atoms): 142 s on 8 vCPUs (AMD EPYC).", "r²SCAN relaxation and search for lower states, in the DFT code (121 atoms): 198 s on 8 vCPUs (AMD EPYC 9755).", "r²SCAN relaxations and searches for lower states under strain of the perfect supercell, in the DFT code, 6 runs (120 atoms): 169 to 354 s each on 8 vCPUs (AMD EPYC).", "r²SCAN relaxations and searches for lower states under strain, in the DFT code (121 atoms): 1,631 s on 8 vCPUs (AMD EPYC 9755).", "r²SCAN saddle search and search for lower states, in the DFT code (121 atoms): 611 s on 8 vCPUs (AMD EPYC 9755).", "r²SCAN saddle searches and searches for lower states under strain, in the DFT code (121 atoms): 1,489 s on 8 vCPUs (AMD EPYC 9755).", "HSE06 relaxation and search for lower states of the perfect supercell, in the DFT code (120 atoms): 22 s on one H200.", "HSE06 relaxation and search for lower states, in the DFT code (121 atoms): 33 s on one H100.", "HSE06 saddle search and search for lower states, in the DFT code (121 atoms): 24 s on one H100.", "PBEsol relaxation and search for lower states of the perfect supercell, in the DFT code (120 atoms): 75 s on 8 vCPUs (AMD EPYC).", "PBEsol relaxation and search for lower states, in the DFT code (121 atoms): 85 s on 8 vCPUs (AMD EPYC 9755).", "PBEsol saddle search and search for lower states, in the DFT code (121 atoms): 106 s on 8 vCPUs (AMD EPYC 9755)."]}